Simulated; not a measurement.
{"formula": "Ra2CeS4", "space_group": "Pbam", "property": "refractive index and optical absorption", "method": {"name": "r²SCAN+rVV10 by independent particles, moved to HSE06's gap, without excitons, local fields, phonons or spin–orbit coupling", "program": "dft", "known_error": "In our tests on 54 crystals with direct gaps over 1.2 eV, it missed the refractive index measured below the gap by 3% on average, while Abbe numbers were about a quarter too high, and absorption near the edge was often only half the measured."}, "notes": ["r²SCAN+rVV10 misplaces the f levels of Ce, so the transitions from or to them are unreliable.", "The onsets share the error of HSE06's gap. In our three tests on gaps that end in an empty f level, HSE06 without spin–orbit coupling lay 0 to 1.1 eV above the measured optical gap.", "The remaining notes are on the crystal's structure and ground state.", "Nearly all the compounds of Ra from which the hull is built are copies of like elements' compounds, so a missing competing phase is likelier than usual.", "r²SCAN leaves the 4f electron of trivalent Ce at the Fermi level, which can make an insulator a metal. A partly filled 4f shell has several states in r²SCAN, and a calculation can end in one that is up to 0.1 eV per atom above the lowest.", "The gap in r²SCAN+rVV10 is typically 20 to 30% too narrow, by our tests.", "With spin–orbit coupling a gap in r²SCAN+rVV10 is usually too narrow, so it needn't be nearer the real one than the gap without."], "caution": "Some of these results are doubtful; see the notes after them.", "structure": {"cell": {"a": 7.912, "b": 12.584, "c": 4.397}, "sites": [["Ra", "4g", 0.0768, 0.3206, 0], ["Ce", "2b", 0, 0, 0.5], ["S", "4g", 0.2092, 0.0519, 0], ["S", "4h", 0.1336, 0.8062, 0.5]], "relaxed_in": "r²SCAN+rVV10", "starting_structure": "a guess, made by putting other elements into another crystal's structure, with its cell estimated from like compounds, by learned potentials and a fit to DFT's volumes"}, "values": {"refractive_index_at_long_wavelengths": 2.31, "electronic_permittivity": 5.35, "refractive_index_at_589_nm": 2.54, "refractive_index_at_589_nm_by_polarisation": {"along a": 2.46, "along b": 2.53, "along c": 2.63}, "birefringence_at_long_wavelengths": 0.083, "birefringence_at_589_nm": 0.17, "abbe_number": null, "onset_of_direct_absorption_at_1_per_μm_eV": 2.52, "onset_above_band_gap_eV": 0.18, "onset_of_direct_absorption_at_10_per_μm_eV": 2.69, "direct_absorption_at_589_nm_per_μm": 0, "efficiency_of_an_ideal_solar_cell_0.5_μm_thick_by_direct_absorption_percent": 11.6}, "ground_state": {"method": "r²SCAN+rVV10", "program": "dft", "energy_above_hull_meV_per_atom": 15, "magnetic_order": "none"}, "notes_on_the_results": {"notes": ["Every transition is moved up by 0.97 eV, which makes the least direct gap 2.38 eV, as in HSE06. The band gap in HSE06 is 2.33 eV, and without phonons nothing is absorbed between the two.", "The transition across r²SCAN+rVV10's least direct gap, at Γ, is forbidden or nearly so: its Kane energy 2|p|²/m is under 0.01 eV. The first transition at that point whose mean Kane energy is 1 eV or more lies 2.13 eV higher.", "The polarisations' onsets lie close together: their spread, from where one reaches 1 per μm to where all do, is 0.04 eV.", "Up to 9 eV, the mean ε₂, smoothed by 0.1 eV, has peaks of 4.1 at 3.1 eV, 3.0 at 4.5 eV, 5.1 at 6.0 eV and 7.2 at 8.2 eV.", "The mean index rises by 0.4003 from 656 to 486 nm, for an Abbe number of 3.8, which doesn't count, since the crystal absorbs at or near those wavelengths.", "Sunlight (AM1.5G) offers 8.4 mA/cm² above the band gap of 2.33 eV, of which a film 500 nm thick on a mirror, with no reflection at its front, absorbs 6.2. With only the radiative loss of a perfect absorber with that gap, a film's efficiency would be 11.6%.", "Spin–orbit coupling, which is left out, narrows the least direct gap by 0.09 eV, and may move the onsets by as much.", "The remaining notes are on the crystal's structure and ground state.", "Its Ce comes out tetravalent, with no moment, which is doubtful in a compound without N, O, F or Cl: in our tests Ce was trivalent in all 30 such compounds that had a gap and a measured structure, though most of their formulas ask for that. So the real crystal, if it exists, may have moments on Ce, and then a narrower gap or none, whatever the method's usual error."]}, "run_times": {"this_property": ["HSE06 single point with band energies (14 atoms, 30 k-points, bands at 8 k-points): 9.0 min on 32 vCPUs (Intel Xeon).", "r²SCAN+rVV10 single point with independent-particle optics, 2 runs (14 atoms, 40 k-points): 75 s (1 k-point for the optics, 67 empty bands) and 15 min (121 empty bands, k·p interpolation between the k-points) on 4 vCPUs (Intel Xeon).", "Together these used 5.9 vCPU-hours."]}}